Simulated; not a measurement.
{"formula": "Cu2MgO4", "space_group": "I4_1/a", "property": "effective masses", "method": {"name": "r²SCAN without spin–orbit coupling or phonons, as the bare bands' conductivity masses, averaged over each edge's carriers at 300 K", "program": "The DFT code and BoltzTraP2 26.3.1"}, "notes": ["A carrier's mass is the harmonic mean over directions.", "The distance to the next band is the least at one k-point, among the states within 0.1 eV of the edge.", "Coordinates of k are in the reciprocal axes of the conventional cell.", "The remaining notes are on the crystal's structure and ground state.", "In our tests on oxides and fluorides of Cu or Ag that is beyond divalent, the gap in r²SCAN was typically 45 to 65% narrower than HSE06's, which may itself be too wide."], "caution": "Some of these results are doubtful; see the notes after them.", "structure": {"origin_choice": 2, "cell": {"a": 5.368, "c": 9.313}, "sites": [["Cu", "8c", 0, 0, 0], ["Mg", "4b", 0, 0.25, 0.625], ["O", "16f", 0.1569, 0.0468, 0.8272]], "relaxed_in": "r²SCAN", "starting_structure": "a calculated one from the Alexandria database"}, "values": {"electron_mass_mₑ": 1.9, "electron_masses_by_direction_mₑ": {"in the ab plane": 1.5, "along c": 4.2}, "electron_density_of_states_mass_mₑ": 2.3, "effective_density_of_conduction_states_at_300_K_per_cm3": 8.5e+19, "conduction_bottom_at": "Γ", "distance_to_the_next_conduction_band_eV": 0.8, "hole_mass_mₑ": 5.1, "hole_masses_by_direction_mₑ": {"in the ab plane": 5.6, "along c": 4.3}, "hole_density_of_states_mass_mₑ": 11, "effective_density_of_valence_states_at_300_K_per_cm3": 9.4e+20, "valence_top_at": "near k = (0.16, 0.48, 0)", "distance_to_the_next_valence_band_eV": 0.15}, "ground_state": {"method": "r²SCAN", "program": "dft", "energy_above_hull_meV_per_atom": 12, "magnetic_order": "none"}, "notes_on_the_results": {"notes": ["HSE06 puts the valence top at Γ, so the holes' masses may differ from these.", "The gap of these bands, 0.92 eV, is well under HSE06's with spin–orbit coupling, 2.12, but HSE06 can overstate the gaps of such compounds, so either may be the nearer."], "on_the_method": {"known_error": "We have no test on bands as narrow as its holes', whose masses depend strongly on the functional, and whose real carriers often hop as small polarons."}}, "run_times": {"this_property": ["r²SCAN single point with band energies, 2 runs (14 atoms, 6×6×6 k-mesh): 8 s (bands at 1 k-point) and 11 s (bands at 67 k-points) on 4 vCPUs (AMD EPYC).", "r²SCAN single point with band energies, 4 runs (14 atoms, 6×6×6 k-mesh): from 9 s (bands at 297 k-points) to 12 s (bands at 320 k-points) on 16 vCPUs (AMD EPYC), summing to 40 s.", "BoltzTraP2, band interpolation and Boltzmann transport (14 atoms, 6 bands, 487 irreducible k-points): 7 s on 4 vCPUs (Intel Xeon).", "Together these used 12 vCPU-minutes."]}}